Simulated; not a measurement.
{"formula": "Mg2MnPt3", "space_group": "Cmmm", "property": "relaxed structure and formation energy", "method": {"name": "r²SCAN", "program": "our DFT code", "known_error": "On magnetic metals in our tests, it missed measured formation enthalpies by 0.08 eV per atom and volumes by 2% on average. Its competing phases and elements may have used any of our builds. Put on one zero, their energies agreed within 0.13 meV per atom in nine of ten, but about one magnetic run in fifty ended in another state."}, "notes": ["A learned potential took the relaxation's first steps, and DFT finished it. No distortion of lower symmetry was looked for, except any that an order of spins or orbitals brings, so the crystal may be unstable against one.", "The values with spin–orbit coupling rest on a further run, with no atom moved and the spins started along c. All the others leave it out. In our tests on six compounds, our DFT code and VASP differed by 0.01 eV per atom on average in the coupling's effect on the formation energy.", "The hull is built from a list of measured and predicted phases of these elements, in the same method. Most of those were relaxed by a learned potential and then loosely by DFT, which in a few left the potential's cell as it was.", "In our tests the cohesive energies of 22 transition metals missed by 0.4 eV per atom on average, and a compound carries its elements' errors in proportion.", "The states at the Fermi level are averaged over about 0.1 eV.", "A label such as Mg1 counts that element's sites, in the structure's order.", "The formation energy is relative to hcp Mg, antiferromagnetic δ-Mn (lower in r²SCAN than its usual form) and fcc Pt.", "Our list of phases has no other structure of this formula, so none was compared.", "r²SCAN can give a metal moments that are too large, or that the real one lacks, and can choose the wrong order."], "structure": {"cell": {"a": 4.15, "b": 12.466, "c": 7.077}, "sites": [["Mg", "2a", 0, 0, 0], ["Mg", "2d", 0, 0, 0.5], ["Mg", "4i", 0, 0.3336, 0], ["Mn", "4j", 0, 0.3308, 0.5], ["Pt", "4l", 0, 0.5, 0.2539], ["Pt", "8n", 0, 0.1674, 0.2531]], "relaxed_in": "r²SCAN", "before_relaxation": {"source": "a calculated one from the Alexandria database", "space_group": "Cmmm", "cell": {"a": 4.22, "b": 12.691, "c": 6.981}, "sites": [["Mg", "2a", 0, 0, 0], ["Mg", "2d", 0, 0, 0.5], ["Mg", "4i", 0, 0.3328, 0], ["Mn", "4j", 0, 0.3341, 0.5], ["Pt", "4l", 0, 0.5, 0.2536], ["Pt", "8n", 0, 0.1681, 0.2585]]}}, "values": {"formation_energy_eV_per_atom": -0.843, "energy_above_hull_meV_per_atom": 18, "cohesive_energy_eV_per_atom": 4.79, "band_gap_eV": 0.0, "states_at_fermi_level_per_eV_per_atom": 0.22, "unenhanced_sommerfeld_coefficient_mJ_per_K2_per_mol_of_atoms": 0.52, "density_g_per_cm3": 12.5, "volume_Å3_per_atom": 15.25, "magnetic_order": "antiferromagnetic", "kind_of_order_is_decided_in_this_method": true, "net_moment_μB_per_formula_unit": 0.0, "formation_energy_with_spin_orbit_eV_per_atom": -0.809, "band_gap_with_spin_orbit_eV": 0.0, "states_at_fermi_level_with_spin_orbit_per_eV_per_atom": 0.22, "dimensions_of_bonding": 3, "is_polar": false, "nearest_neighbours_Å": {"Mn–Pt": 2.68, "Mg–Pt": 2.71}, "neighbours": {"Mg1": "8 Pt (4 at 2.74 and 4 at 2.75 Å) and 4 Mg at 2.93 Å [cuboctahedron]", "Mg2": "8 Pt (4 at 2.71 and 4 at 2.72 Å) and 4 Mn at 2.96 Å [cuboctahedron]", "Mg3": "8 Pt at 2.74 Å and 4 Mg (2 at 2.93 and 2 at 2.94 Å) [cuboctahedron]", "Mn": "8 Pt (2 at 2.68, 4 at 2.71 and 2 at 2.74 Å), 2 Mn at 2.89 Å and 2 Mg at 2.96 Å [cuboctahedron]", "Pt1": "6 Mg (2 at 2.71 and 4 at 2.74 Å), 2 Mn at 2.74 Å and 4 Pt at 2.94 Å [cuboctahedron]", "Pt2": "3 Mn (1 at 2.68 and 2 at 2.71 Å), 5 Mg (1 at 2.72, 3 at 2.74 and 1 at 2.75 Å) and 4 Pt (2 at 2.92 and 2 at 2.94 Å) [cuboctahedron]"}, "lowest_mixture_of_other_formulas": [{"formula": "MgPt", "space_group": "P4/mmm", "share_of_atoms": 0.667, "formation_energy_eV_per_atom": -0.912, "structure_is_by_analogy": true}, {"formula": "MnPt", "space_group": "P4/mmm", "share_of_atoms": 0.333, "formation_energy_eV_per_atom": -0.76, "structure_is_from": "the Materials Project"}], "energy_above_that_mixture_meV_per_atom": 18}, "notes_on_the_results": {"notes": ["Its electrons could fill whole bands, but these overlap the next by at least 1.79 eV."]}, "run_times": {"relaxation_and_ground_state": ["The learned potential PET-OMat, first guess at the structure, which DFT may not use (12 atoms): 10 s on 4 vCPUs (AMD EPYC).", "Our DFT code, r²SCAN single point, 3 runs (12 atoms, spin-polarised): from 12 s (48 k-points) to 29 s (192 k-points, light settings) on 4 vCPUs (AMD EPYC), summing to 60 s.", "Our DFT code, r²SCAN single point, 12 runs (spin-polarised): from 11 s (24 atoms, 96 k-points, light settings) to 27 s (24 atoms, 240 k-points) on 16 vCPUs (AMD EPYC), summing to 3.4 min.", "Our DFT code, r²SCAN relaxation, 5 runs (spin-polarised): from 15 s (12 atoms, 216 k-points, 5 steps) to 54 s (24 atoms, 240 k-points, 4 steps) on 16 vCPUs (AMD EPYC), summing to 3.0 min.", "Our DFT code, r²SCAN single point with band energies (24 atoms, 240 k-points, bands at 130 k-points, spin-polarised): 66 s on 16 vCPUs (AMD EPYC).", "Our DFT code, r²SCAN single point with density of states (24 atoms, 48 k-points, 384-point k-mesh for the density of states, spin-polarised): 30 s on 16 vCPUs (AMD EPYC).", "Our DFT code, r²SCAN+SOC single point with density of states (24 atoms, 48 k-points, 384-point k-mesh for the density of states): 1.9 min on 16 vCPUs (AMD EPYC).", "Together these used 2.7 vCPU-hours."]}}